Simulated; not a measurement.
{"formula": "MgMn2O4", "space_group": "Cm", "property": "refractive index and optical absorption", "method": {"name": "r²SCAN+U by independent particles, moved to HSE06's gap, without excitons, local fields, phonons or spin–orbit coupling", "program": "dft", "known_error": "We have no test on magnets, and in our tests on 54 other crystals with direct gaps over 1.2 eV, it missed the refractive index measured below the gap by 3% on average."}, "notes": ["The onsets share the error of HSE06's gap. In our tests on 44 magnetic insulators of 3d metals, HSE06 missed the measured gap, mostly an edge of absorption, by 0.7 eV on average, and was usually too wide.", "The remaining notes are on the crystal's structure and ground state.", "In our tests on oxides, the gap in r²SCAN with a U missed measured ones by 0.5 eV on average, and was about as often too wide as too narrow.", "r²SCAN+U can choose the wrong magnetic order, or give one to a crystal that really has none."], "caution": "Some of these results are doubtful; see the notes after them.", "structure": {"cell": {"a": 10.19, "b": 6.014, "c": 6.002, "beta": 125.16}, "sites": [["Mg", "2a", 0, 0, 0], ["Mg", "2a", 0.3756, 0, 0.6034], ["Mn", "2a", -0.0001, 0, 0.5021], ["Mn", "2a", 0.6223, 0, 0.3965], ["Mn", "4b", 0.2491, 0.2497, 0.0013], ["O", "2a", 0.2278, 0, 0.714], ["O", "2a", 0.2447, 0, 0.2005], ["O", "2a", 0.7564, 0, 0.8075], ["O", "2a", 0.773, 0, 0.2867], ["O", "4b", 0.0136, 0.2249, 0.7494], ["O", "4b", 0.4838, 0.2796, 0.2508]], "relaxed_in": "r²SCAN+U (U = 1.7 eV on Mn)", "starting_structure": "a calculated one from the Alexandria database"}, "values": {"refractive_index_at_long_wavelengths": 2.18, "electronic_permittivity": 4.74, "refractive_index_at_589_nm": 2.34, "refractive_index_at_589_nm_by_polarisation": {"at 24° from c": 2.21, "at 59° from a": 2.4, "along b": 2.42}, "birefringence_at_long_wavelengths": 0.143, "birefringence_at_589_nm": 0.211, "abbe_number": null, "onset_of_direct_absorption_at_1_per_μm_eV": 2.33, "onset_above_band_gap_eV": 0.29, "onset_of_direct_absorption_at_10_per_μm_eV": 3.09, "direct_absorption_at_589_nm_per_μm": 0, "efficiency_of_an_ideal_solar_cell_0.5_μm_thick_by_direct_absorption_percent": 12.6}, "ground_state": {"method": "r²SCAN+U", "program": "dft", "energy_above_hull_meV_per_atom": 18, "magnetic_order": "antiferromagnetic"}, "notes_on_the_results": {"notes": ["Every transition is moved up by 1.22 eV, which makes the least direct gap 2.28 eV, as in HSE06. The band gap in HSE06 is 2.04 eV, and without phonons nothing is absorbed between the two.", "The transition across r²SCAN+U's least direct gap is weak: its Kane energy 2|p|²/m is 0.01 eV, as a mean over polarisations. No transition at that point up to 3.0 eV higher has a mean Kane energy of 1 eV.", "Some polarisation reaches 1 per μm at 2.29 eV, and at 3.05 eV all of them do, a spread of 0.76 eV. The first polarisation lies along b and the last at 26° from a, 90° apart. In between, the strongest absorption falls back to 1.7 per μm, at 2.61 eV.", "Up to 9 eV, the mean ε₂, smoothed by 0.1 eV, has 5 peaks, of which the lowest in energy and the most prominent are 3.2 at 3.3 eV, 2.7 at 3.9 eV, 4.1 at 5.6 eV and 4.1 at 7.8 eV.", "The mean index rises by 0.1577 from 656 to 486 nm, for an Abbe number of 8.5, which doesn't count, since the crystal absorbs at or near those wavelengths.", "Sunlight (AM1.5G) offers 13.7 mA/cm² above the band gap of 2.04 eV, of which a film 500 nm thick on a mirror, with no reflection at its front, absorbs 7.9 by direct transitions. With only the radiative loss of a perfect absorber with that gap, a film's efficiency would be 12.6%. That is as uncertain as the absorption near the edge.", "The shift exceeds the gap that it corrects, so the strength of the absorption near the edge is uncertain. Where that absorption is strong, the index is uncertain too, even at long wavelengths. In a magnet one shift for all transitions is crude, and those within an ion's own shell, which colour many such crystals, are missing.", "The remaining notes are on the crystal's structure and ground state.", "The crystal lies 18 meV per atom above another structure of this formula, a measured one (COD 1528844) in space group I4_1/amd."]}, "run_times": {"this_property": ["HSE06 single point with band energies (28 atoms, 24 k-points, bands at 4 k-points, spin-polarised): 83 s on 16 vCPUs (AMD EPYC).", "r²SCAN+U single point with independent-particle optics (28 atoms, 120 k-points, 60-point k-mesh for the optics, 239 bands, k·p interpolation between the k-points, spin-polarised): 2.1 min on 16 vCPUs (AMD EPYC).", "r²SCAN+U single point with independent-particle optics (28 atoms, 120 k-points, 1 k-point for the optics, 75 empty bands, spin-polarised): 1.7 min on 16 vCPUs (AMD EPYC).", "Together these used 83 vCPU-minutes."]}}